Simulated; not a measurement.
{"material": "amorphous Al₀.₆Er₀.₄O₁.₅ on GaN", "family": "amorphous insulators on GaN and silicon carbide", "design": {"channel": "GaN", "host": "Al", "guest": "Er", "share": 0.4, "nitrogen": 0}, "what": "one cell of amorphous Al₀.₆Er₀.₄O₁.₅", "formula": "Al26Er18O66", "method": "Quenched from the melt with the learned potential PET-MAD, which also gave the vibrations, and relaxed with its cell in r²SCAN (our DFT code). The gap with vibrations is from one snapshot, so its difference from the gap at rest is noisy. A gap is at Γ. It passes over one filled level for every 20 anions, and up to as many empty ones that are spread over fewer than ten atoms. The optical permittivity is from r²SCAN in VASP.", "check_against_measurements": {"summary": "Barriers for holes were compared with 18 photoemission values from three groups, mostly of simple oxides on GaN. A change of insulator within one group's values was 0.63 eV off, against 1.03 eV for predicting no change, but among the metal oxides alone it was hardly better than predicting no change. Barriers for electrons failed the same check (1.6 eV off, no better than no change), and oxynitrides, the interface's own dipole and the other properties are unchecked.", "properties": {"barrier for holes": {"bar": "missed, with an error in a change of 0.63 eV, where 0.5 was allowed and predicting no change gives 1.03", "least_change_taken_as_resolved": "0.65 eV"}}, "failed": {"barrier for electrons": "an error in a change of 1.63 eV, against a bar of 0.50 and 1.60 for predicting no change"}}, "known_limit": "Against 12 measured cases on GaN and SiC, ten of this method's conduction edges were within about 0.8 eV, as often high as low. MgO's was about 3 eV too low, and that of an oxide of Al and Ti 1.5 eV too high. So a change in the barrier for electrons between insulators was no better than predicting none. Where our DFT code holds a lanthanide's 4f shell in the core, it uses pslibrary's PAW files with an added f projector. That projector was set by agreement with VASP, so a repeat in VASP isn't wholly independent.", "caveats": ["The learned potential treated Er as Y. DFT has Er with its 4f shell in the core, so the edges leave out any 4f levels.", "By our own rule, a cell is partly crystallised if its cations' strongest Bragg peak is over half a perfect crystal's. Glassy ones have 0.15 to 0.4 of it, and some lie between.", "The hybrid's gaps of these glasses can miss those of real films by about 2 eV either way. Silica's is 9.9 eV against a measured 8.9 (Afanas'ev and Stesmans, 2000), and MgO's barriers on GaN are 2.3 eV for holes and 0.1 for electrons, against a measured 1.2 and 2.8 (Supardan and colleagues, 2019)."], "quench_ps": 13.8, "partly_crystallised": false, "density_g_cm3": 5.332, "optical_permittivity_zz": 2.967, "gap_ev": {"r2scan": 3.939, "hse06": 4.975, "dielectric_dependent_pbe0": 6.53, "dielectric_dependent_pbe0_with_vibrations": 6.389}, "cations": {"Al": {"anions_around": 4.192, "median_bond_angstrom": 1.774}, "Er": {"anions_around": 6.389, "median_bond_angstrom": 2.305}}, "largest_force_left_ev_angstrom": 0.026, "structure_from_learned_potential": {"lattice_angstrom": [[11.514, 0.0, 0.0], [0.0, 11.514, 0.0], [0.0, 0.0, 11.514]], "sites_fractional": [["O", 0.7394, 0.1254, 0.6421], ["Al", 0.3828, 0.6798, 0.4338], ["O", 0.7015, 0.6042, 0.5135], ["O", 0.8509, 0.3783, 0.8357], ["Al", 0.9016, 0.3906, 0.9795], ["O", 0.5778, 0.2178, 0.0574], ["Al", 0.8805, 0.7971, 0.2087], ["O", 0.1399, 0.1591, 0.4826], ["O", 0.3411, 0.5096, 0.6876], ["Al", 0.1803, 0.3076, 0.4884], ["O", 0.2133, 0.1381, 0.7941], ["Er", 0.5118, 0.187, 0.2471], ["O", 0.1367, 0.9682, 0.0208], ["Er", 0.3268, 0.3127, 0.743], ["O", 0.3033, 0.9929, 0.5907], ["O", 0.906, 0.3231, 0.6265], ["O", 0.5823, 0.4988, 0.7022], ["Er", 0.058, 0.1273, 0.9147], ["Al", 0.6068, 0.1525, 0.7187], ["O", 0.1024, 0.1685, 0.2042], ["O", 0.1466, 0.3606, 0.3505], ["Al", 0.656, 0.6762, 0.2549], ["Al", 0.8838, 0.6965, 0.5861], ["O", 0.4416, 0.3625, 0.2344], ["Er", 0.3928, 0.7608, 0.1807], ["O", 0.5522, 0.1753, 0.439], ["O", 0.2187, 0.4541, 0.0616], ["O", 0.9195, 0.2436, 0.3312], ["Al", 0.2173, 0.5629, 0.6194], ["Al", 0.0202, 0.8695, 0.9918], ["O", 0.3623, 0.0849, 0.3465], ["O", 0.4472, 0.3649, 0.8893], ["Er", 0.3763, 0.3534, 0.0625], ["O", 0.7857, 0.8996, 0.1429], ["O", 0.0896, 0.9242, 0.7077], ["Er", 0.1087, 0.6234, 0.0885], ["O", 0.7121, 0.0079, 0.3864], ["Er", 0.4845, 0.0626, 0.9811], ["O", 0.9319, 0.8791, 0.3288], ["Al", 0.7218, 0.241, 0.1038], ["O", 0.9076, 0.0211, 0.5094], ["Al", 0.6322, 0.8941, 0.128], ["Al", 0.6118, 0.4882, 0.5494], ["O", 0.1349, 0.4377, 0.5705], ["O", 0.9863, 0.777, 0.1036], ["O", 0.4071, 0.6019, 0.3039], ["O", 0.5635, 0.8732, 0.5641], ["Er", 0.1357, 0.7938, 0.4044], ["Al", 0.1209, 0.4013, 0.9637], ["O", 0.5409, 0.9906, 0.2025], ["O", 0.9208, 0.7795, 0.7139], ["O", 0.3206, 0.2822, 0.5422], ["O", 0.8943, 0.4737, 0.4152], ["Al", 0.7955, 0.9988, 0.019], ["Er", 0.802, 0.4428, 0.2582], ["O", 0.8068, 0.6669, 0.2346], ["O", 0.1646, 0.3735, 0.8242], ["O", 0.3578, 0.8175, 0.3666], ["O", 0.991, 0.4422, 0.1964], ["O", 0.5067, 0.2542, 0.664], ["O", 0.121, 0.6345, 0.7122], ["O", 0.8219, 0.1397, 0.0577], ["Er", 0.8928, 0.9755, 0.6916], ["Al", 0.2571, 0.0604, 0.4576], ["O", 0.4981, 0.4245, 0.4626], ["O", 0.7713, 0.3842, 0.0586], ["Al", 0.634, 0.7425, 0.5121], ["Al", 0.0684, 0.7724, 0.7536], ["Al", 0.4646, 0.5996, 0.6957], ["O", 0.7066, 0.3692, 0.5254], ["O", 0.6091, 0.7739, 0.3624], ["O", 0.6259, 0.5274, 0.2676], ["O", 0.4864, 0.6544, 0.546], ["O", 0.1319, 0.668, 0.2699], ["O", 0.2454, 0.6465, 0.4945], ["Al", 0.4716, 0.2789, 0.5176], ["Er", 0.0079, 0.4613, 0.7393], ["Al", 0.822, 0.9163, 0.4331], ["Er", 0.2468, 0.0492, 0.1812], ["O", 0.3545, 0.1713, 0.0909], ["O", 0.3606, 0.9248, 0.0612], ["O", 0.9128, 0.9555, 0.93], ["Er", 0.7515, 0.1879, 0.448], ["O", 0.5808, 0.7502, 0.1387], ["O", 0.696, 0.265, 0.2556], ["O", 0.9323, 0.1385, 0.7822], ["O", 0.6477, 0.9626, 0.9896], ["O", 0.1045, 0.7805, 0.9025], ["Al", 0.2511, 0.8575, 0.9644], ["Al", 0.8397, 0.4395, 0.5497], ["Al", 0.8302, 0.2442, 0.7391], ["Er", 0.0096, 0.0792, 0.3584], ["O", 0.7843, 0.808, 0.5339], ["O", 0.0059, 0.507, 0.9507], ["O", 0.264, 0.7252, 0.0501], ["O", 0.0033, 0.6942, 0.4897], ["O", 0.5239, 0.0473, 0.7911], ["O", 0.6893, 0.2356, 0.8175], ["Al", 0.0419, 0.304, 0.2498], ["Al", 0.2214, 0.0025, 0.7242], ["O", 0.4739, 0.7179, 0.7831], ["O", 0.8775, 0.5545, 0.6436], ["Al", 0.4912, 0.4763, 0.3165], ["Er", 0.5239, 0.9582, 0.4003], ["Er", 0.0655, 0.5315, 0.3858], ["Er", 0.4568, 0.8851, 0.7154], ["O", 0.2975, 0.9112, 0.8259], ["Er", 0.6297, 0.3991, 0.859], ["O", 0.0205, 0.2909, 0.0001], ["O", 0.1688, 0.9734, 0.3564]]}, "structure_after_r2scan": {"lattice_angstrom": [[11.689, 0.025, 0.061], [0.025, 11.132, 0.349], [0.061, 0.349, 11.423]], "sites_fractional": [["O", 0.7441, 0.1155, 0.6464], ["Al", 0.3938, 0.6779, 0.4375], ["O", 0.6937, 0.5783, 0.5267], ["O", 0.8424, 0.3703, 0.8376], ["Al", 0.9003, 0.3892, 0.9758], ["O", 0.5891, 0.2408, 0.0538], ["Al", 0.8806, 0.8052, 0.21], ["O", 0.1354, 0.1505, 0.4851], ["O", 0.3333, 0.499, 0.7003], ["Al", 0.1756, 0.3035, 0.4906], ["O", 0.2296, 0.1308, 0.7785], ["Er", 0.5098, 0.1909, 0.2431], ["O", 0.1373, 0.982, 0.0068], ["Er", 0.3294, 0.298, 0.7396], ["O", 0.3114, 0.982, 0.5808], ["O", 0.8935, 0.335, 0.6226], ["O", 0.5703, 0.4713, 0.7173], ["Er", 0.0788, 0.1526, 0.8922], ["Al", 0.6076, 0.1408, 0.714], ["O", 0.1122, 0.1787, 0.2078], ["O", 0.1398, 0.3662, 0.3532], ["Al", 0.6562, 0.6792, 0.2562], ["Al", 0.9024, 0.7079, 0.5908], ["O", 0.4437, 0.3722, 0.2221], ["Er", 0.4011, 0.7791, 0.1819], ["O", 0.5471, 0.1622, 0.4353], ["O", 0.2154, 0.4635, 0.049], ["O", 0.9188, 0.2498, 0.3186], ["Al", 0.2147, 0.5584, 0.6249], ["Al", 0.0198, 0.8803, 0.9873], ["O", 0.3589, 0.0944, 0.3393], ["O", 0.4437, 0.3157, 0.8896], ["Er", 0.3722, 0.3671, 0.0554], ["O", 0.7823, 0.905, 0.1393], ["O", 0.0946, 0.9273, 0.7038], ["Er", 0.1095, 0.6304, 0.0939], ["O", 0.7053, 0.006, 0.3877], ["Er", 0.4869, 0.0902, 0.9722], ["O", 0.9269, 0.8921, 0.3246], ["Al", 0.7277, 0.2476, 0.1148], ["O", 0.9008, 0.0268, 0.5051], ["Al", 0.6319, 0.9069, 0.1279], ["Al", 0.5933, 0.465, 0.5608], ["O", 0.132, 0.434, 0.5741], ["O", 0.9892, 0.7864, 0.1089], ["O", 0.4147, 0.6091, 0.304], ["O", 0.5654, 0.8586, 0.572], ["Er", 0.1557, 0.788, 0.4028], ["Al", 0.1154, 0.4073, 0.9597], ["O", 0.5343, 0.9909, 0.2067], ["O", 0.9277, 0.7879, 0.7162], ["O", 0.3142, 0.2724, 0.5399], ["O", 0.882, 0.4826, 0.4142], ["Al", 0.7959, 0.0106, 0.012], ["Er", 0.8071, 0.4514, 0.2542], ["O", 0.8055, 0.6709, 0.2382], ["O", 0.1565, 0.3435, 0.8308], ["O", 0.3648, 0.8232, 0.3672], ["O", 0.9964, 0.4651, 0.1971], ["O", 0.5002, 0.2379, 0.6568], ["O", 0.1181, 0.629, 0.7161], ["O", 0.8231, 0.1498, 0.0586], ["Er", 0.9055, 0.9864, 0.6931], ["Al", 0.2567, 0.0589, 0.4511], ["O", 0.491, 0.4138, 0.4589], ["O", 0.7767, 0.3957, 0.0631], ["Al", 0.6394, 0.7285, 0.5188], ["Al", 0.072, 0.7708, 0.7603], ["Al", 0.4609, 0.5826, 0.7083], ["O", 0.6969, 0.353, 0.5326], ["O", 0.6061, 0.7662, 0.369], ["O", 0.6308, 0.525, 0.2682], ["O", 0.4886, 0.6368, 0.5551], ["O", 0.133, 0.6674, 0.2739], ["O", 0.2579, 0.6483, 0.5022], ["Al", 0.4615, 0.2615, 0.511], ["Er", 0.9976, 0.4522, 0.7311], ["Al", 0.8201, 0.9185, 0.4324], ["Er", 0.2485, 0.0587, 0.1789], ["O", 0.3634, 0.184, 0.097], ["O", 0.3624, 0.9445, 0.0495], ["O", 0.9061, 0.9582, 0.9212], ["Er", 0.7491, 0.1867, 0.4447], ["O", 0.582, 0.7575, 0.1377], ["O", 0.6933, 0.2663, 0.2629], ["O", 0.9443, 0.151, 0.7741], ["O", 0.6459, 0.9887, 0.9914], ["O", 0.1025, 0.7782, 0.9107], ["Al", 0.253, 0.8678, 0.9659], ["Al", 0.8132, 0.4594, 0.5488], ["Al", 0.8241, 0.2444, 0.7357], ["Er", 0.0119, 0.0805, 0.356], ["O", 0.7871, 0.7932, 0.5271], ["O", 0.0008, 0.5096, 0.9341], ["O", 0.2655, 0.7376, 0.0661], ["O", 0.0177, 0.7004, 0.4923], ["O", 0.5223, 0.0341, 0.7926], ["O", 0.6843, 0.222, 0.8149], ["Al", 0.0445, 0.3153, 0.2436], ["Al", 0.2299, 0.9933, 0.7128], ["O", 0.4763, 0.6968, 0.7979], ["O", 0.8775, 0.5626, 0.6438], ["Al", 0.4946, 0.4768, 0.3121], ["Er", 0.5232, 0.9554, 0.407], ["Er", 0.052, 0.5327, 0.3902], ["Er", 0.4617, 0.8708, 0.7252], ["O", 0.2972, 0.8924, 0.8173], ["Er", 0.6284, 0.3744, 0.8826], ["O", 0.0193, 0.2914, 0.0105], ["O", 0.1705, 0.9742, 0.3507]]}, "run_times": ["r²SCAN and HSE06 on the channel's crystal in our DFT code (4 atoms): 11 s on 16 vCPUs (Intel Xeon).", "melt, quench and vibrations of the glass with PET-MAD, 6 runs (110 atoms): 2,093 to 2,158 s each on 4 vCPUs (AMD EPYC).", "r²SCAN relaxation of the glass in our DFT code, 6 runs (110 atoms): 193 to 524 s each on 16 vCPUs (AMD EPYC, Intel Xeon).", "levels of the glass in our DFT code, once with HSE06 and twice with dielectric-dependent PBE0, 6 runs (110 atoms): 209 to 415 s each on 16 vCPUs (AMD EPYC, Intel Xeon).", "melt and quench of the insulator on the channel with PET-MAD, 10 runs (297 atoms): 701 to 1,843 s each on 16 vCPUs (AMD EPYC, Intel Xeon).", "r²SCAN relaxation of the stack in our DFT code, 10 runs (387 atoms): 411 to 1,306 s each on 16 vCPUs (Intel Xeon)."]}